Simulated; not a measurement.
{"material": "amorphous Si₆₂Al₃₈ oxynitride with 62% N", "nominal_atomic_percent": {"Al": 15.96, "N": 35.97, "O": 22.04, "Si": 26.03}, "how_its_cells_were_made": "The learned potential PET-MAD-S 1.6 cooled 6 melts of about 100 atoms (starting temperature 4000 to 4300 K) at 90 to 270 K/ps, with its pressure corrected to DFT's, to 45% of their starting temperature, and then to 300 K in a few ps. VASP, in r²SCAN+rVV10 without spin, then relaxed each glass's atoms and volume at 0 K. Springs kept the hot anions from pairing. So fast a quench leaves more disorder than a real glass has, and the composition may really crystallise or unmix.", "cell": "Number 1 of 6. One cell's values scatter about the glass's.", "atoms_in_the_cell": {"Al": 16, "N": 36, "O": 22, "Si": 26}, "structure": {"method": "A learned potential's quench, last relaxed in r²SCAN+rVV10 by our DFT code.", "cubic_cell_side_angstrom": 10.446, "positions_angstrom": {"Al": [[2.56, 0.42, 6.23], [9.35, 0.16, 4.65], [4.89, 7.61, 9.79], [0.96, 8.58, 8.3], [6.51, 5.65, 3.38], [5.03, 8.11, 3.88], [2.17, 3.93, 2.08], [5.66, 0.01, 1.77], [3.39, 3.89, 10.08], [4.33, 0.75, 3.82], [8.2, 8.7, 3.39], [6.29, 3.53, 5.94], [5.32, 3.3, 1.77], [5.09, 0.62, 7.13], [1.98, 1.6, 8.92], [10.2, 4.77, 5.69]], "N": [[4.0, 10.26, 1.05], [2.62, 0.93, 2.96], [3.38, 1.36, 7.72], [0.17, 0.9, 3.29], [9.68, 8.83, 4.5], [5.64, 1.71, 2.76], [2.84, 5.34, 0.62], [2.41, 3.26, 3.84], [8.87, 8.47, 1.55], [5.94, 6.08, 9.64], [6.41, 8.72, 0.04], [4.19, 7.76, 5.52], [6.75, 3.41, 0.39], [7.79, 0.06, 3.7], [0.4, 6.77, 0.66], [9.85, 3.51, 6.95], [1.16, 1.54, 5.68], [7.38, 2.91, 4.56], [1.48, 9.0, 1.91], [4.79, 3.66, 8.97], [9.17, 6.32, 5.7], [9.41, 1.34, 0.37], [6.78, 7.19, 6.98], [2.39, 5.66, 3.13], [3.58, 2.84, 1.15], [5.1, 5.01, 2.45], [3.04, 7.92, 10.27], [7.4, 4.67, 8.13], [4.14, 7.65, 2.25], [8.46, 2.41, 2.33], [0.36, 1.08, 8.27], [2.25, 9.61, 4.7], [6.87, 7.42, 4.04], [8.18, 10.39, 8.73], [0.14, 9.27, 9.87], [8.51, 7.01, 9.45]], "O": [[1.86, 1.13, 0.14], [1.29, 7.3, 5.58], [0.66, 3.1, 1.7], [5.24, 9.74, 3.36], [6.9, 0.71, 0.61], [2.29, 9.17, 7.17], [9.8, 4.65, 9.42], [1.51, 4.87, 5.86], [2.36, 3.4, 8.68], [8.02, 5.08, 2.81], [1.07, 6.66, 8.81], [6.52, 1.83, 6.9], [8.32, 2.39, 8.66], [5.54, 0.38, 8.85], [9.96, 3.87, 4.18], [4.19, 0.88, 5.51], [5.91, 9.64, 6.5], [10.09, 8.46, 7.19], [4.54, 3.59, 6.35], [6.59, 5.21, 5.22], [4.6, 8.09, 8.18], [9.01, 1.03, 6.32]], "Si": [[2.56, 8.29, 5.7], [7.86, 2.15, 0.66], [10.44, 1.91, 6.82], [3.03, 1.21, 1.24], [2.25, 4.76, 4.49], [7.15, 6.38, 8.44], [9.81, 0.3, 9.46], [8.91, 3.87, 8.27], [5.34, 8.17, 6.79], [10.09, 1.85, 1.86], [3.74, 5.99, 2.16], [3.17, 8.76, 1.3], [3.83, 3.05, 7.73], [1.51, 10.0, 3.27], [7.87, 1.2, 7.59], [7.91, 7.98, 0.26], [6.21, 4.36, 9.48], [10.04, 6.24, 9.68], [1.97, 6.63, 10.35], [10.14, 7.77, 5.73], [6.73, 10.21, 9.64], [8.5, 3.74, 3.52], [7.2, 1.59, 3.5], [1.51, 1.91, 4.05], [7.48, 6.6, 5.54], [0.11, 8.46, 0.96]]}}, "density": {"method": "The volume that VASP's r²SCAN+rVV10 gave after the learned potential's quench.", "known_error": "It was 4% from the measured density (root mean square) in 45 oxide glasses and dense films.", "g_per_cm3": 2.94}, "thermal_conductivity": {"method": "Calculated by the harmonic theory of Allen and Feldman, in r²SCAN+rVV10 without spin, by our plane-wave PAW DFT code. That relaxed the cell's atoms again at its volume, to 0.003 eV/Å, and found its force constants by perturbation theory, at 500 eV and Γ. They were interpolated to 4×4×4 wavevectors, with the long-ranged forces of the Born charges. A mode's diffusivity sums its couplings to the others by the heat flux, and we gave that sum's delta function a Gaussian's standard deviation of 1.7 meV, which is four spacings of the lower half of the modes. The modes have Bose–Einstein statistics, and the structure is frozen at every temperature. Anharmonicity, the long free paths of sound waves, any electrons' heat and a film's interfaces are left out.", "known_error": "It usually reads low, and it failed its check on films. For about 55 bulk oxide glasses at room temperature, it gave a median 0.8 of the measured value, and 0.65 to 1.1 for eight in ten. About a quarter of those were measured as diffusivities, which we multiplied by our own heat capacities. For 19 oxide and nitride films the median was 0.8 too, but that range was 0.5 to 1.6, and it predicted the changes between one laboratory's films no better than assuming none. In–Zn and In–Ga–Zn oxides read 0.45 to 0.75, and no oxide of Hf or Zr could be checked. Other temperatures are nearly unchecked, and the cold values can be much lower still, as Si₃N₄'s was at 100 K.", "cautions": ["Some of these results are doubtful; see the notes after them."], "at_300_k_w_per_m_k": 1.24, "along_x_y_and_z_at_300_k_w_per_m_k": [1.3, 1.22, 1.2], "by_temperature_w_per_m_k": {"100 K": 0.48, "150 K": 0.754, "200 K": 0.964, "250 K": 1.12, "300 K": 1.24, "400 K": 1.39, "500 K": 1.49, "600 K": 1.55}, "notes_on_the_results": {"cautions": ["In this cell, halving or doubling the Gaussian changes the value at 100 K by 13%."]}}, "dielectric_response": {"method": "Perturbation theory in r²SCAN+rVV10 by our DFT code, on a shifted 2×2×2 mesh, with the ions' part from the harmonic modes at Γ. One soft mode can dominate that part in a cell.", "known_error": "These weren't themselves checked against measurements. In 356 oxide cells both constants were a median 2% above those of a method in VASP, whose static constant erred by about 25% against measured oxides. That one was 1.6 to 1.8 times too high for five of nine films with much La or Zr, and only 0.4 to 0.6 of the four highest measured constants, those of Nb₂O₅, SrTa₂O₆, LaLuO₃ and a bismuth borate.", "electronic_dielectric_constant": 3.56, "static_dielectric_constant": 8.27, "mean_born_charges_e": {"Al": 2.79, "N": -2.32, "O": -1.92, "Si": 3.13}}, "notes_on_the_results": {"remarks": ["1 of the 6 melts showed Bragg peaks at first, and ended amorphous only when cooled again, faster."]}, "run_times": ["r²SCAN+rVV10 relaxation, perturbation theory with a field and Allen–Feldman sums in our DFT code (100 atoms): 390 s on 16 vCPUs (AMD EPYC)."]}